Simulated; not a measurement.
{"formula": "Sr3InTi2O9", "space_group": "P-3m1", "property": "optical response and colour of a metal", "method": {"name": "r²SCAN", "program": "dft", "known_error": "In our tests on 21 metals, its reflectance near 633 nm missed the measured one by 4 percentage points in the median, but by 19 to 28 in copper, TiN and AuAl₂, and in an earlier test by 38 in VN."}, "notes": ["The spectrum is that of independent particles, without local fields or spin–orbit coupling. The free electrons' damping isn't calculated, but taken as 0.1 eV. The transitions between bands are smeared by 0.1 eV, and their lifetimes, which would smooth peaks and dips, are left out.", "A reflectance is a flat surface's at normal incidence, and the colour is that of its mirror reflection in daylight. They and ε are means over polarisations. The film is free-standing and has that mean ε, and the sunlight is AM1.5G. The sphere is far smaller than the wavelength, and a value for a range is a mean over photon energy.", "These are the figures of the magnetic order that is given, and can change much with that order. The plasma energy and colour can be far off if the moments are false.", "The lowest plasmon is taken as the first energy at which ε₁ rises through zero with an ε₂ under 2, or under 5 if that zero is sharp. The strongest peak of energy loss can lie far higher.", "The remaining notes are on the crystal's structure and ground state.", "r²SCAN can give a metal moments that are too large, or that the real one lacks, and can choose the wrong order."], "caution": "The crystal's structure or ground state is in some doubt; see the notes after the results.", "structure": {"cell": {"a": 5.652, "c": 6.956}, "sites": [["Sr", "1a", 0, 0, 0], ["Sr", "2d", "1/3", "2/3", 0.3244], ["In", "1b", 0, 0, 0.5], ["Ti", "2d", "1/3", "2/3", 0.8314], ["O", "3e", 0.5, 0, 0], ["O", "6i", 0.1729, 0.8271, 0.68]], "relaxed_in": "r²SCAN", "starting_structure": "a calculated one from the Alexandria database"}, "values": {"unscreened_plasma_energy_of_free_electrons_eV": 1.55, "least_unscreened_plasma_energy_over_polarisations_eV": 1.39, "polarisation_of_plasmon_and_onset": "across c", "lowest_plasmon_eV": 1.0, "interband_onset_eV": null, "width_of_clear_window_above_plasmon_eV": 2.76, "reflectance_percent": {"450 nm": 13, "550 nm": 11, "633 nm": 9, "650 nm": 9}, "permittivity_at_633_nm": {"ε1": 3.5, "ε2": 0.14}, "interband_ε2": {"0.5 eV": 4.6, "0.75 eV": 2.1, "1 eV": 0.79, "1.25 eV": 0.2, "1.5 eV": 0.1, "2 eV": 0.07, "3 eV": 0.05, "5 eV": 4.8}, "colour_CIELAB": {"L*": 40, "a*": -2, "b*": -6, "C*": 6}, "sunlight_absorbed_by_an_opaque_piece_percent": 84, "daylight_through_a_10_nm_film_percent": 97, "width_of_hyperbolic_range_eV": 0.0, "absorption_of_a_small_sphere_in_water_um2_per_um3": {"400 to 700 nm": 0.35, "700 to 1350 nm": 3.1}, "mean_interband_ε2_from_800_to_2500_nm": 1.2}, "ground_state": {"method": "r²SCAN", "program": "dft", "energy_above_hull_meV_per_atom": 78, "magnetic_order": "ferromagnetic", "kind_of_order_is_decided_in_this_method": false}, "notes_on_the_results": {"notes": ["The free electrons' plasma energy is 1.55 eV (1.6 across c and 1.4 along c). The plasmon is given for light polarised across c, where the crystal conducts best. With the transitions between bands, the lowest plasmon lies at 1.00 eV, where that polarisation's ε₁ rises through zero and ε₂, with the free electrons' part, is 0.86. By axis, the lowest plasmons are: 1.00 eV across c and 1.07 eV along c.", "Up to 8 eV, the mean ε₂ of the transitions between bands has local peaks of 0.29 at 1.8 eV, 5.1 at 4.9 eV and 4.2 at 6.7 eV. For light polarised across c, the ε₂ of the transitions between bands is already over 1 at 0.3 eV, the lowest energy that is looked at, so no onset is given. But it falls under 1 higher up. Counting only energies below 5 eV, it stays there longest from 0.89 eV, and that stretch ends at 3.76 eV. It stays under 1 from the plasmon up to 3.76 eV, which is a clear window of 2.76 eV.", "Between 0.5 and 5 eV, a small sphere of it in water absorbs with its most prominent peak at 0.76 eV, where its cross-section for each volume is 30 μm² per μm³ and ε is −2.7 + 2.0i for the polarisation that absorbs most. The sphere's plasmon needs ε₁ near −3.5 and a small ε₂.", "From 1.01 eV to 1.07 eV, ε₁ is negative for one polarisation and positive for another. But to count as hyperbolic it has to be larger in size than ε₂ in both, and no such range is 0.05 eV wide. Within that stretch it comes nearest at 1.03 eV, where ε is 0.25 + 0.75i across c and −0.37 + 1.1i along c.", "The remaining notes are on the crystal's structure and ground state.", "The magnetic order is undecided, since the lowest states are too close to rank with confidence.", "The ground state's Fermi level lies about 0.3 eV below a gap of about 3.1 eV, with 1 hole between them for every 15 atoms. The crystal's carriers and moments are those of holes in its anions' p bands. A functional without exact exchange spreads such holes too far, and so can a hybrid on the same symmetric structure. A real crystal would probably trap them, on single anions or in bonds between two, and not be a magnetic metal."]}, "run_times": {"this_property": ["r²SCAN single point with independent-particle optics (15 atoms, 525 k-points, 147 bands, k·p interpolation between the k-points, spin-polarised): 56 s on 16 vCPUs (AMD EPYC)."]}}